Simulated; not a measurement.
{"formula": "C12H8Br2FeN4", "space_group": "Pnnm", "property": "phonon spectrum", "method": {"name": "harmonic phonons by finite displacements in r²SCAN+rVV10", "program": "Our DFT code for the forces and phonopy 4.13 for the interpolation, with our own scripts for the force constants and sums", "known_error": "In our tests of r²SCAN, 11 of 136 crystals with a measured structure had an imaginary mode, and in 7 crystals whose lowest mode was at 20i to 73i cm⁻¹, VASP's lay within 9 cm⁻¹ of it."}, "notes": ["Its magnetic state has less symmetry than its space group, as has any distortion that comes with it, which can split modes, and where it makes two kinds of one named point, the softer is listed.", "The LO–TO splitting is from Born charges and ε∞ found by perturbation theory in our DFT code with PBEsol+U, on the crystal as relaxed in PBEsol+U, with a U of 3.5 eV on Fe, so the longitudinal modes and the highest frequency are less sure than the rest.", "The zone's boundary is listed only where a wave doubles the cell.", "A negative frequency is an imaginary one.", "Wavevectors q are in the reciprocal axes of the conventional cell.", "The remaining notes are on the crystal's structure and ground state.", "Without a U, the gap in r²SCAN+rVV10 of a compound with moments on an open d shell can be several times too narrow.", "r²SCAN+rVV10 can choose the wrong magnetic order, or give one to a crystal that really has none."], "caution": "Some of these results are doubtful; see the notes after them.", "values": {"has_imaginary_modes": null, "highest_frequency_cm-1": 3225, "optical_frequencies_at_gamma_cm-1": [-25, -23, -19, -14, 8, 10, 21, 35, 39, 45, 53, 61, 62, 73, 79, 83, 84, 92, 98, 107, 115, 120, 123, 125, 131, 131, 131, 136, 139, 139, 139, 147, 153, 157, 157, 163, 171, 187, 188, 190, 195, 212, 214, 223, 224, 236, 236, 368, 370, 371, 372, 421, 422, 430, 431, 477, 478, 484, 486, 571, 571, 571, 571, 573, 573, 576, 576, 661, 661, 662, 662, 697, 697, 698, 698, 803, 803, 805, 805, 806, 807, 807, 808, 906, 906, 908, 908, 960, 961, 962, 962, 996, 996, 997, 997, 1050, 1051, 1051, 1053, 1065, 1065, 1065, 1066, 1133, 1134, 1135, 1135, 1208, 1208, 1209, 1210, 1235, 1235, 1236, 1236, 1321, 1321, 1321, 1321, 1361, 1362, 1363, 1364, 1434, 1435, 1436, 1436, 1500, 1501, 1501, 1501, 1589, 1590, 1591, 1592, 1618, 1618, 1619, 1619, 2290, 2290, 2291, 2292, 3194, 3194, 3194, 3195, 3204, 3204, 3204, 3204, 3207, 3207, 3207, 3207, 3224, 3224, 3224, 3225], "frequencies_at_zone_boundary_cm-1": {"q = (0, 1/2, 0)": [-25, -25, -17, -17, 4, 4, 7, 7, 25, 25, 28, 28, 55, 55, 56, 56, 76, 76, 84, 84, 96, 96, 111, 111, 121, 121, 128, 128, 131, 131, 139, 139, 139, 139, 148, 148, 160, 160, 165, 165, 190, 190, 193, 193, 212, 212, 224, 224, 236, 236, 369, 369, 372, 372, 421, 421, 430, 430, 478, 478, 485, 485, 571, 571, 571, 571, 573, 573, 576, 576, 661, 661, 662, 662, 697, 697, 698, 698, 803, 803, 805, 805, 807, 807, 808, 808, 906, 906, 908, 908, 960, 960, 962, 962, 996, 996, 997, 997, 1050, 1050, 1052, 1052, 1065, 1065, 1066, 1066, 1133, 1133, 1135, 1135, 1208, 1208, 1210, 1210, 1235, 1235, 1236, 1236, 1321, 1321, 1321, 1321, 1361, 1361, 1363, 1363, 1434, 1434, 1436, 1436, 1501, 1501, 1501, 1501, 1589, 1589, 1591, 1591, 1618, 1618, 1619, 1619, 2291, 2291, 2292, 2292, 3194, 3194, 3195, 3195, 3204, 3204, 3204, 3204, 3207, 3207, 3207, 3207, 3224, 3224, 3225, 3225], "q = (1/2, 0, 0)": [16, 16, 17, 17, 25, 25, 26, 26, 41, 41, 51, 51, 58, 58, 68, 68, 75, 75, 85, 85, 92, 92, 112, 112, 117, 117, 132, 132, 137, 137, 138, 138, 139, 139, 153, 153, 156, 156, 166, 166, 190, 190, 191, 191, 212, 212, 224, 224, 240, 240, 366, 366, 367, 367, 418, 418, 428, 428, 482, 482, 482, 482, 571, 571, 572, 572, 572, 572, 575, 575, 656, 656, 657, 657, 695, 695, 695, 695, 805, 805, 806, 806, 806, 806, 807, 807, 911, 911, 912, 912, 961, 961, 962, 962, 995, 995, 995, 995, 1052, 1052, 1053, 1053, 1062, 1062, 1063, 1063, 1139, 1139, 1139, 1139, 1207, 1207, 1212, 1212, 1239, 1239, 1240, 1240, 1322, 1322, 1322, 1322, 1360, 1360, 1361, 1361, 1436, 1436, 1438, 1438, 1500, 1500, 1500, 1500, 1589, 1589, 1589, 1589, 1620, 1620, 1620, 1620, 2290, 2290, 2291, 2291, 3194, 3194, 3194, 3194, 3204, 3204, 3205, 3205, 3206, 3206, 3207, 3207, 3224, 3224, 3225, 3225], "q = (1/2, 1/2, 0)": [16, 16, 17, 17, 25, 25, 27, 27, 38, 38, 53, 53, 59, 59, 67, 67, 77, 77, 84, 84, 91, 91, 113, 113, 116, 116, 133, 133, 137, 137, 137, 137, 139, 139, 153, 153, 156, 156, 166, 166, 190, 190, 191, 191, 212, 212, 224, 224, 240, 240, 366, 366, 367, 367, 418, 418, 428, 428, 482, 482, 482, 482, 571, 571, 572, 572, 572, 572, 575, 575, 656, 656, 658, 658, 695, 695, 695, 695, 805, 805, 806, 806, 806, 806, 807, 807, 911, 911, 912, 912, 961, 961, 962, 962, 995, 995, 995, 995, 1052, 1052, 1053, 1053, 1062, 1062, 1063, 1063, 1139, 1139, 1139, 1139, 1207, 1207, 1212, 1212, 1239, 1239, 1240, 1240, 1321, 1321, 1322, 1322, 1360, 1360, 1361, 1361, 1436, 1436, 1438, 1438, 1500, 1500, 1500, 1500, 1589, 1589, 1589, 1589, 1620, 1620, 1620, 1620, 2290, 2290, 2291, 2291, 3194, 3194, 3194, 3194, 3205, 3205, 3205, 3205, 3206, 3206, 3206, 3206, 3224, 3224, 3224, 3224], "q = (0, 0, 1/2)": [30, 30, 37, 37, 49, 49, 69, 69, 71, 71, 83, 83, 86, 86, 91, 91, 98, 98, 102, 102, 106, 106, 108, 108, 118, 118, 130, 130, 131, 131, 161, 161, 163, 163, 166, 166, 168, 168, 187, 187, 188, 188, 210, 210, 213, 213, 215, 215, 224, 224, 376, 376, 379, 379, 426, 426, 439, 439, 480, 480, 480, 480, 570, 570, 571, 571, 582, 582, 585, 585, 659, 659, 660, 660, 702, 702, 707, 707, 804, 804, 806, 806, 813, 813, 815, 815, 909, 909, 912, 912, 966, 966, 968, 968, 1001, 1001, 1002, 1002, 1047, 1047, 1048, 1048, 1062, 1062, 1064, 1064, 1131, 1131, 1132, 1132, 1207, 1207, 1207, 1207, 1234, 1234, 1234, 1234, 1314, 1314, 1314, 1314, 1360, 1360, 1361, 1361, 1434, 1434, 1434, 1434, 1498, 1498, 1499, 1499, 1588, 1588, 1589, 1589, 1616, 1616, 1617, 1617, 2287, 2287, 2287, 2287, 3193, 3193, 3194, 3194, 3203, 3203, 3203, 3203, 3207, 3207, 3207, 3207, 3223, 3223, 3224, 3224], "q = (0, 1/2, 1/2)": [30, 30, 37, 37, 49, 49, 66, 66, 74, 74, 83, 83, 89, 89, 89, 89, 95, 95, 101, 101, 106, 106, 112, 112, 118, 118, 130, 130, 131, 131, 161, 161, 162, 162, 167, 167, 167, 167, 187, 187, 188, 188, 211, 211, 212, 212, 215, 215, 224, 224, 376, 376, 379, 379, 426, 426, 438, 438, 480, 480, 480, 480, 571, 571, 571, 571, 582, 582, 585, 585, 659, 659, 660, 660, 702, 702, 707, 707, 804, 804, 806, 806, 813, 813, 815, 815, 909, 909, 912, 912, 966, 966, 968, 968, 1001, 1001, 1002, 1002, 1047, 1047, 1048, 1048, 1062, 1062, 1064, 1064, 1131, 1131, 1131, 1131, 1207, 1207, 1207, 1207, 1234, 1234, 1234, 1234, 1314, 1314, 1314, 1314, 1360, 1360, 1361, 1361, 1434, 1434, 1435, 1435, 1498, 1498, 1499, 1499, 1588, 1588, 1589, 1589, 1616, 1616, 1617, 1617, 2287, 2287, 2287, 2287, 3193, 3193, 3194, 3194, 3203, 3203, 3203, 3203, 3207, 3207, 3207, 3207, 3224, 3224, 3224, 3224], "q = (1/2, 1/2, 1/2)": [40, 40, 43, 43, 54, 54, 73, 73, 75, 75, 76, 76, 84, 84, 94, 94, 102, 102, 103, 103, 108, 108, 110, 110, 121, 121, 130, 130, 137, 137, 163, 163, 169, 169, 169, 169, 171, 171, 183, 183, 188, 188, 210, 210, 212, 212, 218, 218, 224, 224, 373, 373, 374, 374, 423, 423, 433, 433, 480, 480, 480, 480, 571, 571, 571, 571, 580, 580, 583, 583, 655, 655, 656, 656, 700, 700, 700, 700, 803, 803, 803, 803, 815, 815, 816, 816, 916, 916, 918, 918, 966, 966, 968, 968, 1000, 1000, 1000, 1000, 1048, 1048, 1050, 1050, 1059, 1059, 1060, 1060, 1136, 1136, 1137, 1137, 1205, 1205, 1205, 1205, 1237, 1237, 1237, 1237, 1314, 1314, 1315, 1315, 1359, 1359, 1359, 1359, 1434, 1434, 1435, 1435, 1498, 1498, 1498, 1498, 1587, 1587, 1587, 1587, 1616, 1616, 1617, 1617, 2287, 2287, 2287, 2287, 3193, 3193, 3194, 3194, 3204, 3204, 3204, 3204, 3206, 3206, 3206, 3206, 3224, 3224, 3224, 3224], "q = (1/2, 0, 1/2)": [40, 40, 44, 44, 54, 54, 69, 69, 76, 76, 81, 81, 85, 85, 89, 89, 101, 101, 105, 105, 109, 109, 112, 112, 119, 119, 130, 130, 137, 137, 163, 163, 168, 168, 170, 170, 171, 171, 183, 183, 188, 188, 211, 211, 211, 211, 218, 218, 224, 224, 373, 373, 374, 374, 423, 423, 433, 434, 480, 480, 481, 481, 571, 571, 571, 571, 580, 580, 583, 583, 655, 655, 656, 656, 700, 700, 700, 700, 803, 803, 803, 803, 815, 815, 816, 816, 916, 916, 918, 918, 966, 966, 968, 968, 999, 1000, 1000, 1000, 1048, 1048, 1050, 1050, 1059, 1059, 1060, 1060, 1136, 1136, 1136, 1137, 1204, 1205, 1205, 1205, 1237, 1237, 1237, 1237, 1314, 1314, 1315, 1315, 1359, 1359, 1359, 1360, 1434, 1434, 1435, 1435, 1498, 1498, 1498, 1498, 1587, 1587, 1587, 1587, 1616, 1616, 1617, 1617, 2287, 2287, 2287, 2287, 3193, 3193, 3194, 3194, 3204, 3204, 3204, 3204, 3206, 3206, 3206, 3206, 3223, 3224, 3224, 3224]}, "dispersion_cm-1": {"(ζ, 0, 0)": {"ζ = 0": [-25, -23, -19, -14, 0, 0, 0, 8, 10, 21, 35, 39, 45, 53, 61, 62, 73, "…", 3207, 3207, 3224, 3224, 3225, 3225], "ζ = 1/4*": [-11, -9, -9, 3, 15, 16, 19, 26, 35, 36, 42, 44, 47, 58, 59, "…", 3207, 3207, 3207, 3224, 3224, 3225, 3225], "ζ = 1/2": [16, 16, 17, 17, 25, 25, 26, 26, 41, 41, 51, 51, 58, 58, 68, 68, 75, 75, 85, 85, 92, 92, 112, 112, 117, 117, 132, 132, 137, 137, "…", 3205, 3205, 3206, 3206, 3207, 3207, 3224, 3224, 3225, 3225]}, "(0, ζ, 0)": {"ζ = 0": [-25, -23, -19, -14, 0, 0, 0, 8, 12, 21, 35, 39, 45, 53, 61, 62, 73, "…", 3207, 3207, 3224, 3224, 3225, 3225], "ζ = 1/4*": [-25, -24, -18, -15, 2, 3, 7, 10, 14, 23, 31, 36, 48, 54, 59, "…", 3207, 3207, 3224, 3224, 3225, 3225], "ζ = 1/2": [-25, -25, -17, -17, 4, 4, 7, 7, 25, 25, 28, 28, 55, 55, 56, 56, 76, 76, 84, 84, 96, 96, 111, 111, 121, 121, 128, 128, 131, 131, "…", 3204, 3204, 3204, 3204, 3207, 3207, 3207, 3207, 3224, 3224, 3225, 3225]}, "(0, 0, ζ)": {"ζ = 0": [-25, -23, -18, -14, 0, 0, 0, 8, 10, 21, 35, 39, 45, 53, 62, 64, 73, "…", 3207, 3207, 3224, 3224, 3224, 3225], "ζ = 1/4*": [16, 18, 26, 26, 34, 36, 50, 56, 58, 59, 64, 67, 69, 73, 76, "…", 3207, 3207, 3207, 3207, 3224, 3224, 3224, 3224], "ζ = 1/2": [30, 30, 37, 37, 49, 49, 69, 69, 71, 71, 83, 83, 86, 86, 91, 91, 98, 98, 102, 102, 106, 106, 108, 108, 118, 118, 130, 130, 131, 131, "…", 3203, 3203, 3207, 3207, 3207, 3207, 3223, 3223, 3224, 3224]}}, "density_of_states": {"bin_width_cm-1": 200, "percent_of_modes": [26, 7, 10, 5, 12, 8, 10, 7, 2, 0, 0, 2, 0, 0, 0, 2, 7], "percent_imaginary": 0.2}, "mean_frequency_cm-1": null, "zero_point_energy_meV_per_atom": null, "vibrational_entropy_J_per_K_mol_atoms": null, "isochoric_heat_capacity_J_per_K_mol_atoms": null}, "structure": {"cell": {"a": 6.915, "b": 26.867, "c": 3.685}, "sites": [["Fe", "2a", 0, 0, 0], ["C", "4g", -0.0527, 0.2004, 0], ["C", "4g", 0.0142, 0.1125, 0], ["C", "4g", 0.0854, 0.1611, 0], ["C", "4g", 0.2853, 0.1689, 0], ["C", "4g", 0.3211, 0.0801, 0], ["C", "4g", 0.4027, 0.1272, 0], ["N", "4g", 0.1747, 0.7702, 0], ["N", "4g", 0.1289, 0.0726, 0], ["H", "4g", 0.1397, 0.8945, 0], ["H", "4g", 0.3438, 0.2062, 0], ["H", "4g", 0.4108, 0.047, 0], ["H", "4g", 0.4416, 0.869, 0], ["Br", "4g", 0.2561, 0.4711, 0]], "relaxed_in": "r²SCAN+rVV10", "starting_structure": "a measured one from the Crystallography Open Database"}, "ground_state": {"method": "r²SCAN+rVV10", "program": "our DFT code", "energy_above_hull_meV_per_atom": 290, "magnetic_order": "antiferromagnetic"}, "notes_on_the_results": {"notes": ["The force constants are from frozen waves at 8 distinct wavevectors, on a superlattice that is at least 7 Å across. One more wave was calculated, where the interpolation was imaginary.", "It isn't settled whether any mode is imaginary. The lowest calculated mode is 25i cm⁻¹ at Γ. That mode's stiffness is within the calculation's noise of zero. It has 65% of its kinetic energy on C, 19% on N and 13% on H, and moves the atoms mostly along c. H moves furthest.", "The optical frequencies at Γ are without the shift of the longitudinal modes, which takes none above the highest.", "The sums over the modes don't count as values, since they need every mode to be real, which is in doubt. With every imaginary mode, which is 0.2% of all, taken as a real one of the same size, the sums over the zone give a mean frequency of 974 cm⁻¹, a zero-point energy of 181.1 meV per atom, and at 298 K an entropy of 15.0 and a heat capacity of 11.3 J/(K·mol of atoms). The lowest gap in the spectrum runs from 241 to 366 cm⁻¹.", "The forces are those of its calculated antiferromagnetic order at 0 K.", "The dispersion's lines are in the reciprocal axes of the conventional cell, and run from Γ up to the wave that doubles the primitive cell. A point with * is interpolated, which is least sure for the lowest branches, and can make a real mode imaginary. At ζ = 0 the longitudinal modes have their shift for that direction. On a superlattice under 10 Å across, a low mode with * can be off by half or more, as one was in our test of HfVGe. The moments make some equivalent directions unlike. Each line is only one of those, and its indices don't say which. Here the interpolation may well make the lowest modes too soft. Only the lowest and the highest modes are listed, and … stands for the rest.", "The remaining notes are on the crystal's structure and ground state.", "The crystal's relaxation moved far from the starting structure.", "Its volume ends 7% smaller than in the measured structure from which it began. The calculation leaves out thermal and zero-point expansion."]}, "run_times": {"this_property": ["Our DFT code, r²SCAN+rVV10 single point, 138 runs (spin-polarised): from 81 s (108 atoms, 40 k-points) to 6.8 min (216 atoms, 20 k-points) on 16 vCPUs, summing to 5.6 h.", "Our DFT code, r²SCAN+rVV10 single point, 320 runs (spin-polarised): from 97 s (216 atoms, 20 k-points) to 14 min (324 atoms, 25 k-points) on 32 vCPUs, summing to 20 h.", "Our DFT code, PBEsol+U single point, 2 runs (108 atoms, 9 k-points, spin-polarised): 15 to 17 s each on 16 vCPUs (AMD EPYC).", "Our DFT code, PBEsol+U search for the lowest filling of the orbitals (108 atoms, 4 k-points, spin-polarised, light settings): 2.7 min on 16 vCPUs (AMD EPYC).", "Our DFT code, PBEsol+U relaxation, 3 runs (108 atoms, spin-polarised): from 29 s (9 k-points, 2 steps) to 71 s (9 k-points, 14 steps) on 16 vCPUs (AMD EPYC), summing to 2.6 min.", "Our DFT code, PBEsol+U single point with band energies, 2 runs (108 atoms, 30 k-points, spin-polarised): 77 s (bands at 20 k-points) and 2.1 min (bands at 48 k-points) on 16 vCPUs (AMD EPYC).", "Our DFT code, PBEsol+U DFPT permittivity and Born charges with their ground state (108 atoms, 12 k-points, further k-points of its own for the field's response, spin-polarised): 9.0 min on 16 vCPUs (AMD EPYC).", "phonopy, phonon spectrum and thermal properties from given force constants (54 atoms): 27 s on 4 vCPUs (Intel Xeon).", "phonopy, phonon density of states from given force constants (54 atoms): 6 s on 4 vCPUs (Intel Xeon).", "phonopy, phonon dispersion from given force constants (54 atoms): 4 s on 4 vCPUs (Intel Xeon).", "Together these used 722 vCPU-hours."]}}